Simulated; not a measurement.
{"formula": "Eu4OBr6", "space_group": "P6_3mc", "property": "barrier to an ion's migration", "of": {"ion": "Eu", "charge": 2, "mechanism": "interstitial", "path": "the easiest"}, "method": {"name": "HSE06 in a supercell, on paths from nudged elastic bands in the learned potential PET-OMat", "program": "The DFT code, with UPET 0.3.1 and ASE 3.30 for the paths", "known_error": "In our tests on 21 barriers of charged defects in insulators, nearly all of them vacancies, HSE06 missed the measured one by 0.16 eV on average and was too low in 17, where r²SCAN missed by 0.13 eV; none of those tests was on a magnet."}, "notes": ["The barrier is the least energy, above the lowest form of one isolated interstitial, at which the hops that were found join into an endless path. The energy to make the interstitial, its binding to other defects, and zero-point motion are left out.", "The potential's own figures, the hops' lengths and the size corrections come from structures that the learned potential PET-OMat relaxed and DFT didn't. The potential was trained on PBE, and has no notion of charge.", "Each energy has its own size correction, for the strain between the defect and its periodic copies, which the potential finds in a cell of 264 atoms.", "HSE06 samples the supercell's whole zone with one special k-point.", "The search follows a limited number of forms and hops, and can miss a lower path.", "Fixed settings of the search for hops, unless a run says otherwise: BFGS relaxes the defect's forms to 0.015 eV/Å or for 150 steps, whichever comes first. Each hop is first relaxed halfway along, in up to 5 of the roomiest ways past the atoms in between. Only hops that may bear on a barrier, and a few more, get a band, by one of those ways. Another way gets one only if its middle lies below that band's top, so a lower way can be missed. A band starts with 5 to 9 images between its ends, and has springs of 1 eV/Å² and the improved tangent. FIRE moves it to 0.3 eV/Å or for 25 steps, and then, with its top image climbing and looser limits for the others, to 0.04 eV/Å or for 80 steps. A band that passes a resting place is split there. A top image that hasn't settled is then moved on its own, by BFGS. A hop is given up if its ends relax to other places, if over 0.12 eV/Å is left on its top image, or if an atom jumps over 2.2 Å between images. In a larger cell BFGS relaxes each form and saddle to 0.01 eV/Å or for 110 steps, with a saddle kept from moving along its unstable mode, or along its band if none is found. It counts as lost there if its fastest atom's distance to one of its 4 nearest neighbours changes by over 0.3 Å. Any band still running 120 minutes into the search is stopped, and so is any relaxation at 180 minutes.", "Fixed settings of the denser bands in PET-OMat: up to 12 hops that still have no saddle, and may decide the easiest path or the barrier that was asked for, get such bands from two starts, and keep the lower. Those have 7 to 35 images between their ends, whatever number the run has set, and springs of 5 eV/Å². FIRE moves them whole for up to 250 steps, and only then do their top images climb, by BFGS. They are given up 220 minutes into the search, and in this potential the search's other two limits on time are 180 minutes longer than usual.", "Fixed settings of DFT's correction of a hop: it takes up to 10 quasi-Newton steps, which start from the potential's force constants and move no atom over 0.2 Å. They end once the next is predicted to change the energy by under 0.02 eV, or 0.06 after the last that is allowed, and that change is added. A saddle whose first forces reach 0.15 eV/Å (rms) is also tested by a step off it, if any step is left. HSE06 takes its own such steps after the semilocal functional's, from that one's geometry and force constants wherever it has settled the cell.", "The remaining notes are on the crystal's structure and ground state.", "r²SCAN can make the volume of a compound of divalent Eu 5% too small.", "r²SCAN puts europium's filled 4f states too high, so the real gap may be much wider than r²SCAN's.", "r²SCAN+rVV10 can choose the wrong magnetic order, or give one to a crystal that really has none."], "caution": "Some of these results are doubtful; see the notes after them.", "structure": {"cell": {"a": 9.734, "c": 7.421}, "sites": [["Eu", "2b", "1/3", "2/3", 0], ["Eu", "6c", 0.2002, 0.7998, 0.4151], ["O", "2b", "1/3", "2/3", 0.3149], ["Br", "6c", 0.1376, 0.8624, 0.028], ["Br", "6c", 0.4668, 0.5332, 0.7102]], "relaxed_in": "r²SCAN+rVV10", "starting_structure": "a measured one from the Crystallography Open Database"}, "values": {"barrier_eV": 1.92, "path_crosses_the_crystal": "along c", "hops_calculated_in_DFT": [{"between": "two like interstitial sites", "length_Å": 3.71, "direction": "along c", "saddle_above_the_lowest_form_eV": 1.92}], "neighbours_of_the_moving_ion": {"at_the_limiting_saddle": "3 Br at 2.75 Å and 3 Eu at 3.73 Å", "nearest_other_atom_there": "Br at 3.99 Å", "nearest_Br_there_had_they_not_moved": "2.32 Å"}, "size_correction_in_the_barrier_eV": 0.05, "by_the_learned_potential_alone": {"barrier_eV": 1.61, "energies_along_the_limiting_hop_without_size_correction_eV": [0.0, 0.15, 0.63, 1.26, 1.57, 1.12, 0.46, 0.16, 0.0], "limiting_hop_bows_by_Å": 0.0}}, "ground_state": {"method": "r²SCAN+rVV10", "program": "dft", "energy_above_hull_meV_per_atom": 0, "magnetic_order": "ferromagnetic"}, "notes_on_the_results": {"notes": ["The supercell has 66 atoms and repeats every 12.2 Å, with the crystal's lattice held. The interstitial is made by adding Eu²⁺, against a uniform background charge, so no polaron goes with it. The lattice is r²SCAN+rVV10's, and HSE06's own could give another barrier. Nothing is added to HSE06 for the dispersion forces that the ground state's method has. The potential has no notion of charge, so its own energies may be those of another charge.", "As the potential relaxes it, without DFT, the interstitial is at (0.00, 0.00, 0.26), with 6 Br at 2.96 to 3.02 Å and 6 Eu at 3.70 to 4.28 Å.", "For comparison, r²SCAN+rVV10 by the DFT code puts the limiting saddle 1.87 eV above the same form of the interstitial, with the same correction for the cell's size, where HSE06 has 1.92.", "The supercell's net moment is 175.0 μB with the interstitial at rest, and 175.0 at the saddle, where the moving Eu has 6.9. Each was started from one pattern of spins, and other states of the spins or orbitals, which weren't searched, could shift the barrier.", "On the interstitial as r²SCAN+rVV10 had relaxed it, HSE06 found forces of 0.05 eV/Å (rms), for which the change from relaxing, under 0.02 eV, was only estimated. On the saddle as r²SCAN+rVV10 had relaxed it, HSE06 found forces of 0.06 eV/Å (rms), and took 1 step, which moved atoms by up to 0.06 Å.", "For such a defect a potential can be much farther from DFT than for a simple ion in a salt. To the potential this lattice is squeezed, with a mean pressure of 1.7 GPa, which can shift its own values. PET-OMat takes no spins as input, and learned mostly from parallel ones.", "In the supercell the potential has 1.57 eV for the saddle that limits its own easiest path, and on the same structures, with no atom moved, a second potential, MACE-MPA-0, has 1.76 eV."]}, "run_times": {"this_property": ["PBEsol+U single point (22 atoms, 2×2×2 k-mesh, spin-polarised): 20 s on 4 vCPUs (Intel Xeon).", "HSE06 single point, 2 runs (22 atoms, 2×2×2 k-mesh, spin-polarised): 48 to 64 s each on 16 vCPUs (Intel Xeon).", "HSE06 single point, 3 runs (67 atoms, 1 k-point, spin-polarised, charged cell): 4.3 to 6.1 min each on 32 vCPUs (Intel Xeon), summing to 16 min.", "r²SCAN+rVV10 single point (22 atoms, 2×2×2 k-mesh, spin-polarised): 47 s on 4 vCPUs (Intel Xeon).", "r²SCAN+rVV10 single point, 6 runs (67 atoms, 1 k-point, spin-polarised, charged cell): 23 to 75 s each on 16 vCPUs, summing to 5.3 min.", "The learned potential PET-OMat, relaxations and nudged elastic bands for an interstitial's hops, then single points of the smaller cell in MACE-MPA-0 (67 atoms, at least 1 path, minima and saddles relaxed again with 265 atoms): 58 s on 16 vCPUs (Intel Xeon).", "The learned potential PET-OMat, finite-difference Hessian to precondition DFT's steps, 2 runs (67 atoms): 29 to 30 s each on 4 vCPUs (Intel Xeon).", "Together these used 11 vCPU-hours."]}}